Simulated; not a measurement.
{"subject": "Diffusion of one Mn adatom on monolayer h-BN under 1.5% of biaxial tension", "series": ["Adatoms on monolayer h-BN under 1.5% of biaxial tension, in which the adatom changes", "Mn adatoms on monolayer h-BN, under strain, in which the biaxial strain changes"], "substrate": "The cell has B₂₅N₂₅ and one adatom, in 12.68 × 12.68 Å at 60°, and is 15.5 Å high. The sheet is free-standing, with no atom held, and its unstrained r²SCAN+rVV10 lattice constant is 2.499 Å. The clean slab was relaxed in each semilocal method, also from one random shake, which found nothing lower by over 0.02 eV.", "method": {"r²SCAN+rVV10": "Plane-wave PAW in the DFT code, with a cutoff of 510 eV (the middle of a smooth one), 2 × 2 k-points centred on Γ, Gaussian smearing of 0.01 eV extrapolated to zero, and a dipole correction. Spin is collinear, with a free moment. Each site and saddle is converged to 0.03 eV/Å on DFT's own forces, and each saddle's DFT curvature along its path is negative or nearly zero, unless a doubt says otherwise. Forces had an SCF tolerance of 1e-6 eV an atom, which is looser than the default. Each energy had the default, and the program's search for lower electronic states.", "rev-vdW-DF2": "Converged in the same way at its own lattice constant (+0.4%), with a cutoff of 510 eV. Its points began at r²SCAN+rVV10's, and it had no search of its own for other sites or paths.", "PBEsol": "Converged in the same way at its own lattice constant (+0.2%), with a cutoff of 510 eV. Its points began at r²SCAN+rVV10's, and it had no search of its own for other sites or paths.", "HSE06+D3(BJ)": "Single points on r²SCAN+rVV10's structures, at 510 eV, with the search for lower electronic states. D3 has its published weights, under which its coefficients can jump along a path, so the barriers are HSE06's without it. Only each route's highest saddle was repeated.", "search": "The learned potential PET-OMat-S v1.0.0, corrected to this case's 208 r²SCAN+rVV10 points, proposed the structures. From 6 unlike places it found 4 sites and traced 3 paths between sites. Exchange with the surface's atoms isn't covered. Every energy here is DFT's, but which sites a saddle joins, and the stability of each point in other directions, rest on that corrected potential.", "left_out": "The energies have no zero-point or thermal part, and no spin–orbit coupling. The cell is neutral, and the surface has no defects but those named."}, "known_errors": ["Against 87 measured barriers on flat faces, mostly of metals, r²SCAN+rVV10's median error is 26% (0.08 eV), more often too high than too low, which misses our mark of 20%. Between cases that share an adatom or a substrate and differ by over 0.1 eV, it has the right order in 169 of 186 pairs, with a mean error of 47% of the mean difference. The measurements have errors too, and those of different laboratories sometimes differ severalfold. Only 9 of them aren't on metals (Ge(001), Si(001), TiO2(110), graphene), and there the median error is 31% (0.09 eV), or 26% in PBEsol.", "Against 26 measured adsorption energies of metal atoms, nearly all on metals, r²SCAN+rVV10's median error is 26% (0.53 eV; always guessing the measured median gives 15%), and it binds too strongly in 21. That misses our mark of 10%.", "A harder search from other starts, begun on another potential, was made for 10 random cases of this sort. It changed 1 of 8 barriers by over 0.03 eV (+0.03 eV), and 1 more had a value in only one of the searches. Rearranged structures are only met by chance, and it met one over 0.1 eV below the usual search's lowest in none of those cases. In one its lowest site was 0.4 eV (15%) higher.", "In 5 random cases on sheets, a wider cell changed barriers by a mean of 0.01 eV (2% of their mean size) and at most 0.02 eV, and adsorption energies by a mean of 0.03 eV (1% of their mean size) and at most 0.08 eV. In 1 case the larger cell gave no barrier."], "meanings": "An adsorption energy is from the clean slab and the free atom, and is negative where the atom binds. A barrier for hopping is the highest saddle on the lowest route that was found from the adatom's lowest site to a copy of it, less that site's energy. A structure counts as rearranged, and not as a site, if an atom of the slab has left its place, or if the adatom lies over 2 Å below where it would touch the slab from above (by covalent radii).", "doubts": ["Some of these results are doubtful; see the notes after them."], "energies_eV": {"barrier for hopping, in the easiest direction": {"r²SCAN+rVV10": 0.001, "rev-vdW-DF2": 0.001, "PBEsol": 0.005, "HSE06": 0.002}, "adsorption energy": {"r²SCAN+rVV10": -0.164, "HSE06+D3(BJ)": -0.305}}, "agreement_between_methods": ["The barrier for hopping spans 0.004 eV among these 4 methods.", "The adsorption energy spans 0.221 eV among these 4 methods, or 124% of their mean size.", "They agree on the sign of each energy that more than one of them gives."], "rates_per_second": {"about": "At 25, 100, 250 and 400 °C, for crossing one copy of that saddle from the site that its barrier counts from, by transition-state theory with no tunnelling or recrossing. The prefactors haven't been checked against measurements, and an error of 0.1 eV in a barrier changes a rate 49-fold at 25 °C and 5.6-fold at 400 °C.", "hopping, in the easiest direction": {"prefactor": "6.2e12, 7.8e12, 1.1e13, 1.4e13 (assumed to be kT/h, so these rates may be tenfold off or more)", "note": "The barrier is under 3 kT from 25 °C in r²SCAN+rVV10, rev-vdW-DF2, PBEsol and HSE06. The motion is then no longer by separate hops, and the rate is only a scale.", "r²SCAN+rVV10": "6.0e12, 7.5e12, 1.1e13, 1.4e13", "rev-vdW-DF2": "6.0e12, 7.5e12, 1.1e13, 1.4e13", "PBEsol": "5.1e12, 6.7e12, 9.8e12, 1.3e13", "HSE06": "5.7e12, 7.3e12, 1.0e13, 1.4e13", "fastest_over_slowest": "1.2, 1.1, 1.1, 1.1"}}, "routes_in_r²SCAN+rVV10": {"barrier for hopping, in the easiest direction": "Routes of this height span the whole plane. On the corrected potential one of them has 4 moves, of 0.4, 0.8, 0.7 and 0.8 Å, and advances by (-1.3, 2.2) Å."}, "sites_and_saddles_in_r²SCAN+rVV10": {"lowest site": {"place": "a hexagon's centre", "nearest_neighbours_A": "1 B at 3.71, 2 N at 3.74, 2 B at 3.79, 1 N at 3.82", "height_over_the_clean_slab's_outermost_atom_A": 3.45, "most_displaced_atom_of_the_slab": "N, by 0.01 Å", "adatom's_Bader_charge_e": 0.05, "adatom's_Hirshfeld_moment_muB": 5.02, "cell's_moment_muB": 5.0, "highest_filled_and_lowest_empty_level_at_the_sampled_k_points_from_the_vacuum_eV": {"r²SCAN+rVV10": [-4.49, -2.7], "HSE06+D3(BJ)": [-4.64, -1.5]}, "atoms_around_the_adatom_A": "Mn 0.00 0.00 0.00; B -1.16 0.66 -3.47; N 0.11 1.39 -3.47; N -1.16 -0.81 -3.47; B 1.38 0.66 -3.46; B 0.11 -1.54 -3.46; N 1.38 -0.81 -3.47"}, "saddle of the hop": {"energy_over_the_lowest_site_eV": 0.001, "place": "0.6 Å from the site above B", "nearest_neighbours_A": "1 B at 3.52, 1 N at 3.68, 1 N at 3.71, 1 B at 4.00, 1 B at 4.03", "height_over_the_clean_slab's_outermost_atom_A": 3.46, "most_displaced_atom_of_the_slab": "B, by 0.01 Å", "adatom's_Bader_charge_e": 0.05, "adatom's_Hirshfeld_moment_muB": 5.02, "cell's_moment_muB": 5.0, "highest_filled_and_lowest_empty_level_at_the_sampled_k_points_from_the_vacuum_eV": {"r²SCAN+rVV10": [-4.49, -2.7], "HSE06+D3(BJ)": [-4.64, -1.52]}, "adatom's_rough_share_of_the_motion_along_the_path": 0.98, "atoms_around_the_adatom_A": "Mn 0.00 0.00 0.00; B -0.51 0.35 -3.47; N -0.51 -1.12 -3.47; N 0.76 1.08 -3.47; B 0.76 -1.85 -3.46; B 2.03 0.35 -3.46; N -1.78 1.08 -3.47; N 2.03 -1.12 -3.46"}}, "clean_surface": {"band_edges_on_a_Γ_centred_3x3_mesh_from_the_vacuum_eV": {"r²SCAN+rVV10": [-6.1, -0.86], "HSE06+D3(BJ)": [-6.63, -0.92]}, "the_same_at_the_k_points_of_the_adatom's_runs,_which_can_miss_the_edges": {"r²SCAN+rVV10": [-6.28, -0.86], "HSE06+D3(BJ)": [-6.82, -0.92]}}, "free_atom": {"moment_muB": {"r²SCAN+rVV10": 5.0, "rev-vdW-DF2": 5.0, "PBEsol": 5.0, "HSE06+D3(BJ)": 5.0}}, "notes_on_the_results": {"doubts": ["A barrier this small isn't resolved, and says only that the surface is flat to within about 0.01 eV.", "The search in r²SCAN+rVV10 ended with a site or path that DFT hadn't converged and that might change a barrier."]}, "run_times": ["r²SCAN+rVV10 scan of a sheet's lattice constant in the DFT code (2 atoms): 7 s on 8 vCPUs (AMD EPYC).", "r²SCAN+rVV10 relaxation of a clean slab (50 atoms): 41 s on 16 vCPUs (AMD EPYC).", "search for sites and paths on the learned potential PET-OMat-S v1.0.0 (51 atoms): 42 s on 8 vCPUs (AMD EPYC).", "r²SCAN+rVV10 single points that steer the search in the DFT code, 7 runs (51 atoms): 9 to 22 s each on one H100.", "search for sites and paths on the learned potential PET-OMat-S v1.0.0, corrected to the DFT points so far, 12 runs (51 atoms): 119 to 649 s each on 8 vCPUs (AMD EPYC, Intel Xeon).", "r²SCAN+rVV10 points that settle a minimum, and its search for lower states, in the DFT code, 9 runs (51 atoms): 26 to 100 s each on one H100.", "r²SCAN+rVV10 points that settle a saddle, and its search for lower states, in the DFT code, 14 runs (51 atoms): 44 to 102 s each on one H100.", "r²SCAN+rVV10 single point of a clean slab, with the search for lower states, in the DFT code (50 atoms): 85 s on 16 vCPUs (Intel Xeon).", "r²SCAN+rVV10 states of a free atom in the DFT code (1 atoms): 39 s on 8 vCPUs (AMD EPYC).", "r²SCAN+rVV10 single point of a clean slab, for its band edges, in the DFT code (50 atoms): 13 s on one H100.", "r²SCAN+rVV10 single points for the adatom's vibrations in the DFT code, 2 runs (51 atoms): 18 to 20 s each on one H100.", "rev-vdW-DF2 scan of a sheet's lattice constant in the DFT code (2 atoms): 8 s on 8 vCPUs (AMD EPYC).", "rev-vdW-DF2 relaxation of a clean slab, 2 runs (50 atoms): 16 to 57 s each on 16 vCPUs (AMD EPYC 9755, Intel Xeon 6975P-C).", "rev-vdW-DF2 single point of a clean slab, with the search for lower states, in the DFT code (50 atoms): 41 s on 16 vCPUs (Intel Xeon).", "rev-vdW-DF2 states of a free atom in the DFT code (1 atoms): 78 s on 8 vCPUs (Intel Xeon).", "rev-vdW-DF2 points that settle a saddle, and its search for lower states, in the DFT code (51 atoms): 34 s on one H100.", "rev-vdW-DF2 points that settle a minimum, and its search for lower states, in the DFT code, 3 runs (51 atoms): 22 to 43 s each on one H100.", "PBEsol scan of a sheet's lattice constant in the DFT code (2 atoms): 7 s on 8 vCPUs (AMD EPYC).", "PBEsol relaxation of a clean slab, 2 runs (50 atoms): 7 to 58 s each on 16 vCPUs (AMD EPYC 9755).", "PBEsol single point of a clean slab, with the search for lower states, in the DFT code (50 atoms): 41 s on 16 vCPUs (Intel Xeon).", "PBEsol states of a free atom in the DFT code (1 atoms): 24 s on 8 vCPUs (Intel Xeon).", "PBEsol points that settle a saddle, and its search for lower states, in the DFT code (51 atoms): 28 s on one H100.", "PBEsol points that settle a minimum, and its search for lower states, in the DFT code, 3 runs (51 atoms): 35 to 74 s each on one H100.", "HSE06+D3(BJ) single point of a clean slab, with the search for lower states, in the DFT code (50 atoms): 25 s on one H100.", "HSE06+D3(BJ) states of a free atom in the DFT code (1 atoms): 58 s on 8 vCPUs (Intel Xeon).", "HSE06+D3(BJ) single point of a clean slab, for its band edges, in the DFT code (50 atoms): 9 s on one H100.", "HSE06+D3(BJ) single points, with the search for lower states, in the DFT code (51 atoms): 29 s on one H100."]}